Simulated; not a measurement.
{"formula": "LaAu2In2", "space_group": "I4/mmm", "property": "relaxed structure and formation energy", "method": {"name": "r²SCAN", "program": "our DFT code", "known_error": "On alloys and other crystals with few anions or none in our tests, it missed measured formation enthalpies by 0.05 eV per atom and volumes by 1.5% on average. Its competing phases and elements may have used any of our builds. Put on one zero, their energies agreed within 0.13 meV per atom in nine of ten, but about one magnetic run in fifty ended in another state."}, "notes": ["A learned potential took the relaxation's first steps, and DFT finished it. No distortion of lower symmetry was looked for, except any that an order of spins or orbitals brings, so the crystal may be unstable against one.", "The values with spin–orbit coupling rest on a further run, with no atom moved. All the others leave it out. In our tests on six compounds, our DFT code and VASP differed by 0.01 eV per atom on average in the coupling's effect on the formation energy.", "The hull is built from a list of measured and predicted phases of these elements, in the same method. Most of those were relaxed by a learned potential and then loosely by DFT, which in a few left the potential's cell as it was.", "In our tests the cohesive energies of 22 transition metals missed by 0.4 eV per atom on average, and a compound carries its elements' errors in proportion.", "The states at the Fermi level are averaged over about 0.1 eV.", "The formation energy is relative to double hcp La, fcc Au and tetragonal In.", "Our list of phases has no other structure of this formula, so none was compared."], "values": {"formation_energy_eV_per_atom": -0.701, "energy_above_hull_meV_per_atom": 0, "cohesive_energy_eV_per_atom": 3.82, "band_gap_eV": 0.0, "states_at_fermi_level_per_eV_per_atom": 0.49, "unenhanced_sommerfeld_coefficient_mJ_per_K2_per_mol_of_atoms": 1.15, "density_g_per_cm3": 10.54, "volume_Å3_per_atom": 24.03, "magnetic_order": "none", "formation_energy_with_spin_orbit_eV_per_atom": -0.721, "band_gap_with_spin_orbit_eV": 0.0, "states_at_fermi_level_with_spin_orbit_per_eV_per_atom": 0.49, "dimensions_of_bonding": 3, "is_polar": false, "nearest_neighbours_Å": {"Au–Au": 2.7, "Au–In": 2.82, "La–Au": 3.39}, "neighbours": {"La": "8 Au at 3.39 Å and 8 In at 3.81 Å", "Au": "1 Au at 2.70 Å, 4 In at 2.82 Å and 4 La at 3.39 Å", "In": "4 Au at 2.82 Å, 4 In at 3.11 Å and 4 La at 3.81 Å [distorted cuboctahedron]"}, "lowest_mixture_of_other_formulas": [{"formula": "La2Au3In4", "space_group": "P-62m", "share_of_atoms": 0.523, "formation_energy_eV_per_atom": -0.724, "structure_is_by_analogy": true}, {"formula": "LaAu3In4", "space_group": "P4/mmm", "share_of_atoms": 0.258, "formation_energy_eV_per_atom": -0.553, "structure_is_from": "Alexandria"}, {"formula": "La4Au10In3", "space_group": "Cmce", "share_of_atoms": 0.219, "formation_energy_eV_per_atom": -0.781, "structure_is_by_analogy": true}], "energy_above_that_mixture_meV_per_atom": -9}, "structure": {"cell": {"a": 4.392, "c": 12.456}, "sites": [["La", "2a", 0, 0, 0], ["Au", "4e", 0, 0, 0.3916], ["In", "4d", 0, 0.5, 0.25]], "relaxed_in": "r²SCAN", "before_relaxation": {"source": "a calculated one from the Alexandria database", "space_group": "I4/mmm", "cell": {"a": 4.406, "c": 12.654}, "sites": [["La", "2a", 0, 0, 0], ["Au", "4e", 0, 0, 0.3929], ["In", "4d", 0, 0.5, 0.25]]}}, "notes_on_the_results": {"notes": ["The relaxed crystal is itself among the listed phases, one from Alexandria.", "No lower state came from starting with parallel or opposed spins."]}, "run_times": {"relaxation_and_ground_state": ["The learned potential PET-MAD, first guess at the structure, which DFT may not use (5 atoms): 19 s on 4 vCPUs (AMD EPYC).", "Our DFT code, r²SCAN single point, 9 runs: from 5 s (5 atoms, 288 k-points, light settings) to 19 s (10 atoms, 128 k-points, spin-polarised, light settings) on 4 vCPUs (AMD EPYC), summing to 95 s.", "Our DFT code, r²SCAN single point (10 atoms, 144 k-points, spin-polarised, light settings): 11 s on 16 vCPUs (AMD EPYC).", "Our DFT code, r²SCAN relaxation (5 atoms, 288 k-points, 5 steps): 16 s on 4 vCPUs (AMD EPYC).", "Our DFT code, r²SCAN relaxation (5 atoms, 800 k-points, 5 steps): 9 s on 16 vCPUs (AMD EPYC).", "Our DFT code, r²SCAN single point with band energies (5 atoms, 400 k-points, bands at 172 k-points): 16 s on 4 vCPUs (AMD EPYC).", "Our DFT code, r²SCAN single point with density of states (5 atoms, 147 k-points, 1,176-point k-mesh for the density of states): 11 s on 4 vCPUs (AMD EPYC).", "Our DFT code, r²SCAN+SOC single point with density of states (5 atoms, 147 k-points, 1,176-point k-mesh for the density of states): 11 s on 16 vCPUs (AMD EPYC).", "Together these used 19 vCPU-minutes."]}}